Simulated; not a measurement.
{"material": "amorphous Hf₀.₉B₀.₁O₁.₉₅ on GaN", "family": "amorphous insulators on GaN and silicon carbide", "design": {"channel": "GaN", "host": "Hf", "guest": "B", "share": 0.1, "nitrogen": 0}, "what": "one periodic stack of amorphous Hf₀.₉B₀.₁O₁.₉₅ and GaN(0001), with two interfaces", "formula": "Ga120Hf33B4H18N120O81", "method": "Quenched from the melt with the learned potential PET-MAD, and partly relaxed in r²SCAN with the channel's inner planes held. The barriers use this stack's line-up, HSE06 edges for the channel, and dielectric-dependent PBE0 edges for the vibrating glass. The channel is two mirrored halves, whose backs are capped with hydrogen and face each other across a gap.", "check_against_measurements": {"summary": "Barriers for holes were compared with 18 photoemission values from three groups, mostly of simple oxides on GaN. A change of insulator within one group's values was 0.63 eV off, against 1.03 eV for predicting no change, but among the metal oxides alone it was hardly better than predicting no change. Barriers for electrons failed the same check (1.6 eV off, no better than no change), and oxynitrides, the interface's own dipole and the other properties are unchecked.", "properties": {"barrier for holes": {"bar": "missed, with an error in a change of 0.63 eV, where 0.5 was allowed and predicting no change gives 1.03", "least_change_taken_as_resolved": "0.65 eV"}}, "failed": {"barrier for electrons": "an error in a change of 1.63 eV, against a bar of 0.50 and 1.60 for predicting no change"}}, "known_limit": "Against 12 measured cases on GaN and SiC, ten of this method's conduction edges were within about 0.8 eV, as often high as low. MgO's was about 3 eV too low, and that of an oxide of Al and Ti 1.5 eV too high. So a change in the barrier for electrons between insulators was no better than predicting none.", "caveats": ["By our own rule, a cell is partly crystallised if its cations' strongest Bragg peak is over half a perfect crystal's. Glassy ones have 0.15 to 0.4 of it, and some lie between.", "The hybrid's gaps of these glasses can miss those of real films by about 2 eV either way. Silica's is 9.9 eV against a measured 8.9 (Afanas'ev and Stesmans, 2000), and MgO's barriers on GaN are 2.3 eV for holes and 0.1 for electrons, against a measured 1.2 and 2.8 (Supardan and colleagues, 2019)."], "against_photoemission": "This very pair wasn't compared. In the check's HfO₂ on GaN, the barrier for holes is 0.31 eV above the median of 2 series of measurements (whose values span 1.3 eV). This design may miss by another amount.", "quench_ps": 13.8, "partly_crystallised": false, "strongest_bragg_peak_of_the_cations": 0.252, "barriers_ev": {"electrons": 1.979, "holes": 1.142}, "r2scan_gap_at_one_k_point_ev": 2.432, "largest_force_left_ev_angstrom": 0.042, "structure_from_learned_potential": {"lattice_angstrom": [[9.567, 5.524, 0.0], [-9.567, 5.524, 0.0], [0.0, 0.0, 44.379]], "sites_fractional": [["Ga", 0.9971, 0.4939, 0.632], ["Ga", 0.1676, 0.8358, 0.6326], ["Ga", 0.9958, 0.9976, 0.6268], ["Ga", 0.1677, 0.3339, 0.6313], ["Ga", 0.3373, 0.6677, 0.6328], ["Ga", 0.3331, 0.1687, 0.6308], ["Ga", 0.5033, 0.5017, 0.6298], ["Ga", 0.6656, 0.8311, 0.6314], ["Ga", 0.5007, 0.9999, 0.6316], ["Ga", 0.6636, 0.3302, 0.6337], ["Ga", 0.8348, 0.6654, 0.634], ["Ga", 0.8345, 0.1642, 0.6328], ["N", 0.1671, 0.6663, 0.6199], ["N", 0.3327, 0.0004, 0.6179], ["N", 0.1661, 0.1667, 0.6165], ["N", 0.3353, 0.5021, 0.6174], ["N", 0.4992, 0.8321, 0.6174], ["N", 0.5001, 0.3328, 0.6172], ["N", 0.6714, 0.6672, 0.6172], ["N", 0.8286, 0.9988, 0.6165], ["N", 0.6698, 0.1677, 0.6179], ["N", 0.8318, 0.497, 0.619], ["N", 0.0005, 0.8294, 0.6171], ["N", 0.998, 0.3304, 0.6173], ["Ga", 0.1669, 0.6666, 0.5744], ["Ga", 0.3332, 0.9998, 0.5737], ["Ga", 0.1674, 0.1675, 0.5729], ["Ga", 0.3335, 0.5006, 0.5735], ["Ga", 0.4998, 0.8331, 0.5736], ["Ga", 0.5007, 0.3332, 0.5734], ["Ga", 0.6682, 0.6672, 0.5735], ["Ga", 0.8317, 0.0003, 0.5729], ["Ga", 0.6676, 0.1674, 0.5741], ["Ga", 0.8326, 0.4994, 0.5745], ["Ga", 0.9998, 0.8313, 0.5733], ["Ga", 0.9991, 0.3325, 0.5736], ["N", 0.0, 0.5, 0.5593], ["N", 0.1667, 0.8333, 0.5593], ["N", 0.0, 0.0, 0.5593], ["N", 0.1667, 0.3333, 0.5593], ["N", 0.3333, 0.6667, 0.5593], ["N", 0.3333, 0.1667, 0.5593], ["N", 0.5, 0.5, 0.5593], ["N", 0.6667, 0.8333, 0.5593], ["N", 0.5, 0.0, 0.5593], ["N", 0.6667, 0.3333, 0.5593], ["N", 0.8333, 0.6667, 0.5593], ["N", 0.8333, 0.1667, 0.5593], ["Ga", 0.0, 0.5, 0.5152], ["Ga", 0.1667, 0.8333, 0.5152], ["Ga", 0.0, 0.0, 0.5152], ["Ga", 0.1667, 0.3333, 0.5152], ["Ga", 0.3333, 0.6667, 0.5152], ["Ga", 0.3333, 0.1667, 0.5152], ["Ga", 0.5, 0.5, 0.5152], ["Ga", 0.6667, 0.8333, 0.5152], ["Ga", 0.5, 0.0, 0.5152], ["Ga", 0.6667, 0.3333, 0.5152], ["Ga", 0.8333, 0.6667, 0.5152], ["Ga", 0.8333, 0.1667, 0.5152], ["N", 0.1667, 0.6667, 0.5008], ["N", 0.3333, 1.0, 0.5008], ["N", 0.1667, 0.1667, 0.5008], ["N", 0.3333, 0.5, 0.5008], ["N", 0.5, 0.8333, 0.5008], ["N", 0.5, 0.3333, 0.5008], ["N", 0.6667, 0.6667, 0.5008], ["N", 0.8333, 1.0, 0.5008], ["N", 0.6667, 0.1667, 0.5008], ["N", 0.8333, 0.5, 0.5008], ["N", 0.0, 0.8333, 0.5008], ["N", 1.0, 0.3333, 0.5008], ["Ga", 0.1667, 0.6667, 0.4567], ["Ga", 0.3333, 1.0, 0.4567], ["Ga", 0.1667, 0.1667, 0.4567], ["Ga", 0.3333, 0.5, 0.4567], ["Ga", 0.5, 0.8333, 0.4567], ["Ga", 0.5, 0.3333, 0.4567], ["Ga", 0.6667, 0.6667, 0.4567], ["Ga", 0.8333, 1.0, 0.4567], ["Ga", 0.6667, 0.1667, 0.4567], ["Ga", 0.8333, 0.5, 0.4567], ["Ga", 0.0, 0.8333, 0.4567], ["Ga", 1.0, 0.3333, 0.4567], ["N", 0.0, 0.5, 0.4422], ["N", 0.1667, 0.8333, 0.4422], ["N", 0.0, 0.0, 0.4422], ["N", 0.1667, 0.3333, 0.4422], ["N", 0.3333, 0.6667, 0.4422], ["N", 0.3333, 0.1667, 0.4422], ["N", 0.5, 0.5, 0.4422], ["N", 0.6667, 0.8333, 0.4422], ["N", 0.5, 0.0, 0.4422], ["N", 0.6667, 0.3333, 0.4422], ["N", 0.8333, 0.6667, 0.4422], ["N", 0.8333, 0.1667, 0.4422], ["Ga", 0.0, 0.5, 0.3981], ["Ga", 0.1667, 0.8333, 0.3981], ["Ga", 0.0, 0.0, 0.3981], ["Ga", 0.1667, 0.3333, 0.3981], ["Ga", 0.3333, 0.6667, 0.3981], ["Ga", 0.3333, 0.1667, 0.3981], ["Ga", 0.5, 0.5, 0.3981], ["Ga", 0.6667, 0.8333, 0.3981], ["Ga", 0.5, 0.0, 0.3981], ["Ga", 0.6667, 0.3333, 0.3981], ["Ga", 0.8333, 0.6667, 0.3981], ["Ga", 0.8333, 0.1667, 0.3981], ["N", 0.1667, 0.6667, 0.3837], ["N", 0.3333, 1.0, 0.3837], ["N", 0.1667, 0.1667, 0.3837], ["N", 0.3333, 0.5, 0.3837], ["N", 0.5, 0.8333, 0.3837], ["N", 0.5, 0.3333, 0.3837], ["N", 0.6667, 0.6667, 0.3837], ["N", 0.8333, 1.0, 0.3837], ["N", 0.6667, 0.1667, 0.3837], ["N", 0.8333, 0.5, 0.3837], ["N", 0.0, 0.8333, 0.3837], ["N", 1.0, 0.3333, 0.3837], ["H", 0.3333, 1.0, 0.3607], ["H", 0.1667, 0.1667, 0.3607], ["H", 0.3333, 0.5, 0.3607], ["H", 0.5, 0.8333, 0.3607], ["H", 0.6667, 0.6667, 0.3607], ["H", 0.6667, 0.1667, 0.3607], ["H", 0.8333, 0.5, 0.3607], ["H", 0.0, 0.8333, 0.3607], ["H", 1.0, 0.3333, 0.3607], ["Ga", 0.9955, 0.4957, 0.0022], ["Ga", 0.1636, 0.8297, 0.997], ["Ga", 0.9966, 0.9994, 0.0014], ["Ga", 0.1606, 0.3269, 0.0035], ["Ga", 0.3289, 0.6624, 0.9998], ["Ga", 0.3277, 0.1652, 0.0011], ["Ga", 0.4969, 0.4983, 0.999], ["Ga", 0.6608, 0.8274, 0.0004], ["Ga", 0.4941, 0.9944, 0.9984], ["Ga", 0.6653, 0.3295, 0.0017], ["Ga", 0.8291, 0.6641, 0.0006], ["Ga", 0.8279, 0.1621, 0.0006], ["N", 0.1639, 0.6652, 0.0143], ["N", 0.3277, 0.9969, 0.0132], ["N", 0.163, 0.1628, 0.0164], ["N", 0.3303, 0.497, 0.0143], ["N", 0.4947, 0.8285, 0.0141], ["N", 0.4976, 0.3318, 0.0142], ["N", 0.6623, 0.6625, 0.0147], ["N", 0.8272, 0.9951, 0.0149], ["N", 0.6597, 0.1596, 0.0146], ["N", 0.8298, 0.4971, 0.0153], ["N", 0.9995, 0.8324, 0.0136], ["N", 0.9934, 0.3284, 0.0157], ["Ga", 0.167, 0.6674, 0.0583], ["Ga", 0.3325, 0.999, 0.0577], ["Ga", 0.1665, 0.1658, 0.0596], ["Ga", 0.334, 0.5005, 0.0585], ["Ga", 0.4996, 0.8331, 0.0582], ["Ga", 0.4998, 0.3336, 0.0584], ["Ga", 0.6661, 0.6662, 0.0585], ["Ga", 0.8326, 0.9994, 0.0586], ["Ga", 0.6655, 0.1652, 0.0584], ["Ga", 0.8329, 0.4998, 0.059], ["Ga", 0.0009, 0.8333, 0.058], ["Ga", 0.9987, 0.3325, 0.0593], ["N", 0.0, 0.5, 0.0729], ["N", 0.1667, 0.8333, 0.0729], ["N", 0.0, 0.0, 0.0729], ["N", 0.1667, 0.3333, 0.0729], ["N", 0.3333, 0.6667, 0.0729], ["N", 0.3333, 0.1667, 0.0729], ["N", 0.5, 0.5, 0.0729], ["N", 0.6667, 0.8333, 0.0729], ["N", 0.5, 0.0, 0.0729], ["N", 0.6667, 0.3333, 0.0729], ["N", 0.8333, 0.6667, 0.0729], ["N", 0.8333, 0.1667, 0.0729], ["Ga", 0.0, 0.5, 0.117], ["Ga", 0.1667, 0.8333, 0.117], ["Ga", 0.0, 0.0, 0.117], ["Ga", 0.1667, 0.3333, 0.117], ["Ga", 0.3333, 0.6667, 0.117], ["Ga", 0.3333, 0.1667, 0.117], ["Ga", 0.5, 0.5, 0.117], ["Ga", 0.6667, 0.8333, 0.117], ["Ga", 0.5, 0.0, 0.117], ["Ga", 0.6667, 0.3333, 0.117], ["Ga", 0.8333, 0.6667, 0.117], ["Ga", 0.8333, 0.1667, 0.117], ["N", 0.1667, 0.6667, 0.1315], ["N", 0.3333, 1.0, 0.1315], ["N", 0.1667, 0.1667, 0.1315], ["N", 0.3333, 0.5, 0.1315], ["N", 0.5, 0.8333, 0.1315], ["N", 0.5, 0.3333, 0.1315], ["N", 0.6667, 0.6667, 0.1315], ["N", 0.8333, 1.0, 0.1315], ["N", 0.6667, 0.1667, 0.1315], ["N", 0.8333, 0.5, 0.1315], ["N", 0.0, 0.8333, 0.1315], ["N", 1.0, 0.3333, 0.1315], ["Ga", 0.1667, 0.6667, 0.1756], ["Ga", 0.3333, 1.0, 0.1756], ["Ga", 0.1667, 0.1667, 0.1756], ["Ga", 0.3333, 0.5, 0.1756], ["Ga", 0.5, 0.8333, 0.1756], ["Ga", 0.5, 0.3333, 0.1756], ["Ga", 0.6667, 0.6667, 0.1756], ["Ga", 0.8333, 1.0, 0.1756], ["Ga", 0.6667, 0.1667, 0.1756], ["Ga", 0.8333, 0.5, 0.1756], ["Ga", 0.0, 0.8333, 0.1756], ["Ga", 1.0, 0.3333, 0.1756], ["N", 0.0, 0.5, 0.19], ["N", 0.1667, 0.8333, 0.19], ["N", 0.0, 0.0, 0.19], ["N", 0.1667, 0.3333, 0.19], ["N", 0.3333, 0.6667, 0.19], ["N", 0.3333, 0.1667, 0.19], ["N", 0.5, 0.5, 0.19], ["N", 0.6667, 0.8333, 0.19], ["N", 0.5, 0.0, 0.19], ["N", 0.6667, 0.3333, 0.19], ["N", 0.8333, 0.6667, 0.19], ["N", 0.8333, 0.1667, 0.19], ["Ga", 0.0, 0.5, 0.2341], ["Ga", 0.1667, 0.8333, 0.2341], ["Ga", 0.0, 0.0, 0.2341], ["Ga", 0.1667, 0.3333, 0.2341], ["Ga", 0.3333, 0.6667, 0.2341], ["Ga", 0.3333, 0.1667, 0.2341], ["Ga", 0.5, 0.5, 0.2341], ["Ga", 0.6667, 0.8333, 0.2341], ["Ga", 0.5, 0.0, 0.2341], ["Ga", 0.6667, 0.3333, 0.2341], ["Ga", 0.8333, 0.6667, 0.2341], ["Ga", 0.8333, 0.1667, 0.2341], ["N", 0.1667, 0.6667, 0.2485], ["N", 0.3333, 1.0, 0.2485], ["N", 0.1667, 0.1667, 0.2485], ["N", 0.3333, 0.5, 0.2485], ["N", 0.5, 0.8333, 0.2485], ["N", 0.5, 0.3333, 0.2485], ["N", 0.6667, 0.6667, 0.2485], ["N", 0.8333, 1.0, 0.2485], ["N", 0.6667, 0.1667, 0.2485], ["N", 0.8333, 0.5, 0.2485], ["N", 0.0, 0.8333, 0.2485], ["N", 1.0, 0.3333, 0.2485], ["H", 0.3333, 1.0, 0.2715], ["H", 0.1667, 0.1667, 0.2715], ["H", 0.3333, 0.5, 0.2715], ["H", 0.5, 0.8333, 0.2715], ["H", 0.6667, 0.6667, 0.2715], ["H", 0.6667, 0.1667, 0.2715], ["H", 0.8333, 0.5, 0.2715], ["H", 0.0, 0.8333, 0.2715], ["H", 1.0, 0.3333, 0.2715], ["Hf", 0.1117, 0.143, 0.7575], ["O", 0.1617, 0.5631, 0.7822], ["Hf", 0.139, 0.008, 0.6932], ["O", 0.3867, 0.4526, 0.7213], ["O", 0.9794, 0.3034, 0.9107], ["O", 0.6544, 0.9748, 0.7174], ["Hf", 0.8311, 0.9635, 0.7017], ["Hf", 0.5795, 0.9322, 0.8743], ["Hf", 0.9794, 0.5644, 0.7729], ["O", 0.1477, 0.6266, 0.9095], ["O", 0.971, 0.939, 0.8323], ["O", 0.8966, 0.3112, 0.8623], ["O", 0.6638, 0.8156, 0.6727], ["O", 0.5025, 0.1828, 0.7219], ["O", 0.7879, 0.5478, 0.7621], ["O", 0.9982, 0.0325, 0.9604], ["Hf", 0.2715, 0.6594, 0.8218], ["O", 0.6154, 0.4925, 0.9098], ["O", 0.3466, 0.679, 0.6763], ["O", 0.5035, 0.4985, 0.9572], ["O", 0.7052, 0.7565, 0.7236], ["O", 0.8405, 0.1566, 0.6764], ["O", 0.9764, 0.9776, 0.6678], ["O", 0.7622, 0.7986, 0.9101], ["O", 0.1025, 0.0067, 0.7897], ["O", 0.3097, 0.8464, 0.8057], ["O", 0.1664, 0.9626, 0.8654], ["O", 0.9936, 0.0352, 0.906], ["Hf", 0.5061, 0.3171, 0.9346], ["O", 0.8727, 0.3539, 0.7948], ["O", 0.682, 0.7838, 0.793], ["Hf", 0.0356, 0.3213, 0.7038], ["O", 0.3847, 0.5761, 0.8027], ["Hf", 0.8608, 0.1935, 0.7691], ["O", 0.3286, 0.2076, 0.904], ["Hf", 0.1488, 0.4726, 0.9365], ["Hf", 0.3405, 0.8229, 0.9291], ["O", 0.2682, 0.1159, 0.7318], ["Hf", 0.4681, 0.3407, 0.6999], ["O", 0.836, 0.2648, 0.7292], ["Hf", 0.5996, 0.7062, 0.832], ["O", 0.6052, 0.0785, 0.8415], ["O", 0.3202, 0.2835, 0.8435], ["B", 0.6535, 0.4684, 0.7516], ["O", 0.3187, 0.1914, 0.9596], ["B", 0.3871, 0.1043, 0.7395], ["O", 0.9951, 0.4871, 0.9602], ["O", 0.1583, 0.8, 0.9545], ["O", 0.5927, 0.2422, 0.798], ["B", 0.9815, 0.2775, 0.8795], ["O", 0.2779, 0.304, 0.7782], ["O", 0.0734, 0.2463, 0.868], ["Hf", 0.1622, 0.1838, 0.9315], ["B", 0.0064, 0.0231, 0.8082], ["Hf", 0.447, 0.3118, 0.8073], ["O", 0.6324, 0.3061, 0.6746], ["Hf", 0.1523, 0.8872, 0.8219], ["O", 0.5321, 0.3965, 0.7653], ["Hf", 0.6554, 0.4989, 0.8651], ["O", 0.5098, 0.5057, 0.6717], ["O", 0.1409, 0.3148, 0.9622], ["O", 0.4614, 0.7793, 0.8421], ["O", 0.8254, 0.489, 0.8475], ["O", 0.3095, 0.6431, 0.9573], ["Hf", 0.7356, 0.2899, 0.8323], ["Hf", 0.9203, 0.8668, 0.8757], ["Hf", 0.278, 0.4045, 0.8673], ["O", 0.3946, 0.9481, 0.8905], ["O", 0.0589, 0.1433, 0.7113], ["Hf", 0.4974, 0.6537, 0.6998], ["O", 0.9756, 0.1213, 0.7979], ["O", 0.8621, 0.0174, 0.7482], ["O", 0.4912, 0.5673, 0.8744], ["O", 0.0712, 0.3053, 0.7527], ["O", 0.6608, 0.3144, 0.9598], ["Hf", 0.2913, 0.4928, 0.7614], ["O", 0.1808, 0.5152, 0.8555], ["O", 0.2593, 0.3977, 0.9128], ["O", 0.8081, 0.1464, 0.9591], ["O", 0.3159, 0.1769, 0.6729], ["O", 0.4516, 0.6974, 0.7429], ["O", 0.3512, 0.0807, 0.8232], ["O", 0.8499, 0.6607, 0.675], ["O", 0.7186, 0.8884, 0.8584], ["Hf", 0.3728, 0.1077, 0.8714], ["O", 0.5716, 0.5024, 0.8236], ["Hf", 0.0078, 0.5484, 0.8717], ["O", 0.5605, 0.2915, 0.8525], ["Hf", 0.9699, 0.6436, 0.9343], ["O", 0.4833, 0.7743, 0.9092], ["O", 0.8606, 0.4581, 0.9093], ["Hf", 0.6461, 0.8582, 0.7572], ["O", 0.6636, 0.8194, 0.9586], ["O", 0.6577, 0.0322, 0.7793], ["O", 0.014, 0.4892, 0.6746], ["O", 0.0224, 0.7275, 0.7936], ["O", 0.1606, 0.3469, 0.6713], ["Hf", 0.8194, 0.9831, 0.9347], ["Hf", 0.6508, 0.1453, 0.6988], ["O", 0.5151, 0.0106, 0.6718], ["Hf", 0.8492, 0.6742, 0.7177], ["O", 0.1216, 0.7043, 0.844], ["Hf", 0.1553, 0.6524, 0.6958], ["O", 0.1699, 0.8455, 0.6766], ["O", 0.7248, 0.0637, 0.9062], ["O", 0.9789, 0.8842, 0.721], ["O", 0.8403, 0.6604, 0.96], ["O", 0.5768, 0.2163, 0.9078], ["O", 0.9651, 0.7188, 0.893], ["O", 0.4601, 0.9603, 0.9581], ["O", 0.0207, 0.648, 0.7289], ["Hf", 0.5704, 0.6535, 0.9228], ["O", 0.3846, 0.0224, 0.7613], ["Hf", 0.7618, 0.2559, 0.926], ["Hf", 0.487, 0.0296, 0.7996], ["O", 0.6556, 0.4825, 0.72], ["O", 0.7676, 0.6968, 0.8531], ["O", 0.1753, 0.5196, 0.7222]]}, "structure_after_r2scan": {"lattice_angstrom": [[9.567, 5.524, 0.0], [-9.567, 5.524, 0.0], [0.0, 0.0, 44.379]], "sites_fractional": [["Ga", 0.9998, 0.4972, 0.6323], ["Ga", 0.1702, 0.8392, 0.6327], ["Ga", 0.9995, 0.0007, 0.627], ["Ga", 0.1699, 0.3367, 0.6317], ["Ga", 0.3392, 0.6701, 0.633], ["Ga", 0.3375, 0.173, 0.6317], ["Ga", 0.5048, 0.5028, 0.6315], ["Ga", 0.668, 0.8333, 0.6314], ["Ga", 0.504, 0.0027, 0.6319], ["Ga", 0.6725, 0.3325, 0.6329], ["Ga", 0.8373, 0.6681, 0.6337], ["Ga", 0.837, 0.1663, 0.633], ["N", 0.1697, 0.6695, 0.6198], ["N", 0.3355, 0.0041, 0.6182], ["N", 0.1699, 0.1703, 0.6168], ["N", 0.3381, 0.5043, 0.6177], ["N", 0.5014, 0.8341, 0.6174], ["N", 0.5057, 0.3362, 0.6182], ["N", 0.6719, 0.6678, 0.6177], ["N", 0.8317, 0.0006, 0.6166], ["N", 0.6726, 0.1673, 0.6171], ["N", 0.837, 0.5021, 0.6183], ["N", 0.0031, 0.8325, 0.6171], ["N", 0.0004, 0.3331, 0.6176], ["Ga", 0.1673, 0.6672, 0.5745], ["Ga", 0.3337, 0.0006, 0.574], ["Ga", 0.168, 0.1681, 0.5732], ["Ga", 0.3341, 0.501, 0.5739], ["Ga", 0.5001, 0.8334, 0.5738], ["Ga", 0.5012, 0.3338, 0.574], ["Ga", 0.6679, 0.6668, 0.5739], ["Ga", 0.8319, 0.0005, 0.5731], ["Ga", 0.6679, 0.1669, 0.5739], ["Ga", 0.8336, 0.5003, 0.5743], ["Ga", 0.0001, 0.8317, 0.5734], ["Ga", 0.9993, 0.3328, 0.5738], ["N", 0.0, 0.5, 0.5593], ["N", 0.1667, 0.8333, 0.5593], ["N", 0.0, 0.0, 0.5593], ["N", 0.1667, 0.3333, 0.5593], ["N", 0.3333, 0.6667, 0.5593], ["N", 0.3333, 0.1667, 0.5593], ["N", 0.5, 0.5, 0.5593], ["N", 0.6667, 0.8333, 0.5593], ["N", 0.5, 0.0, 0.5593], ["N", 0.6667, 0.3333, 0.5593], ["N", 0.8333, 0.6667, 0.5593], ["N", 0.8333, 0.1667, 0.5593], ["Ga", 0.0, 0.5, 0.5152], ["Ga", 0.1667, 0.8333, 0.5152], ["Ga", 0.0, 0.0, 0.5152], ["Ga", 0.1667, 0.3333, 0.5152], ["Ga", 0.3333, 0.6667, 0.5152], ["Ga", 0.3333, 0.1667, 0.5152], ["Ga", 0.5, 0.5, 0.5152], ["Ga", 0.6667, 0.8333, 0.5152], ["Ga", 0.5, 0.0, 0.5152], ["Ga", 0.6667, 0.3333, 0.5152], ["Ga", 0.8333, 0.6667, 0.5152], ["Ga", 0.8333, 0.1667, 0.5152], ["N", 0.1667, 0.6667, 0.5008], ["N", 0.3333, 1.0, 0.5008], ["N", 0.1667, 0.1667, 0.5008], ["N", 0.3333, 0.5, 0.5008], ["N", 0.5, 0.8333, 0.5008], ["N", 0.5, 0.3333, 0.5008], ["N", 0.6667, 0.6667, 0.5008], ["N", 0.8333, 1.0, 0.5008], ["N", 0.6667, 0.1667, 0.5008], ["N", 0.8333, 0.5, 0.5008], ["N", 0.0, 0.8333, 0.5008], ["N", 1.0, 0.3333, 0.5008], ["Ga", 0.1667, 0.6667, 0.4567], ["Ga", 0.3333, 1.0, 0.4567], ["Ga", 0.1667, 0.1667, 0.4567], ["Ga", 0.3333, 0.5, 0.4567], ["Ga", 0.5, 0.8333, 0.4567], ["Ga", 0.5, 0.3333, 0.4567], ["Ga", 0.6667, 0.6667, 0.4567], ["Ga", 0.8333, 1.0, 0.4567], ["Ga", 0.6667, 0.1667, 0.4567], ["Ga", 0.8333, 0.5, 0.4567], ["Ga", 0.0, 0.8333, 0.4567], ["Ga", 1.0, 0.3333, 0.4567], ["N", 0.0, 0.5, 0.4422], ["N", 0.1667, 0.8333, 0.4422], ["N", 0.0, 0.0, 0.4422], ["N", 0.1667, 0.3333, 0.4422], ["N", 0.3333, 0.6667, 0.4422], ["N", 0.3333, 0.1667, 0.4422], ["N", 0.5, 0.5, 0.4422], ["N", 0.6667, 0.8333, 0.4422], ["N", 0.5, 0.0, 0.4422], ["N", 0.6667, 0.3333, 0.4422], ["N", 0.8333, 0.6667, 0.4422], ["N", 0.8333, 0.1667, 0.4422], ["Ga", 0.0, 0.5, 0.3981], ["Ga", 0.1667, 0.8333, 0.3981], ["Ga", 0.0, 0.0, 0.3981], ["Ga", 0.1667, 0.3333, 0.3981], ["Ga", 0.3333, 0.6667, 0.3981], ["Ga", 0.3333, 0.1667, 0.3981], ["Ga", 0.5, 0.5, 0.3981], ["Ga", 0.6667, 0.8333, 0.3981], ["Ga", 0.5, 0.0, 0.3981], ["Ga", 0.6667, 0.3333, 0.3981], ["Ga", 0.8333, 0.6667, 0.3981], ["Ga", 0.8333, 0.1667, 0.3981], ["N", 0.1667, 0.6667, 0.3837], ["N", 0.3333, 1.0, 0.3837], ["N", 0.1667, 0.1667, 0.3837], ["N", 0.3333, 0.5, 0.3837], ["N", 0.5, 0.8333, 0.3837], ["N", 0.5, 0.3333, 0.3837], ["N", 0.6667, 0.6667, 0.3837], ["N", 0.8333, 1.0, 0.3837], ["N", 0.6667, 0.1667, 0.3837], ["N", 0.8333, 0.5, 0.3837], ["N", 0.0, 0.8333, 0.3837], ["N", 1.0, 0.3333, 0.3837], ["H", 0.3333, 1.0, 0.3607], ["H", 0.1667, 0.1667, 0.3607], ["H", 0.3333, 0.5, 0.3607], ["H", 0.5, 0.8333, 0.3607], ["H", 0.6667, 0.6667, 0.3607], ["H", 0.6667, 0.1667, 0.3607], ["H", 0.8333, 0.5, 0.3607], ["H", 0.0, 0.8333, 0.3607], ["H", 1.0, 0.3333, 0.3607], ["Ga", 0.997, 0.4979, 0.002], ["Ga", 0.165, 0.8317, 0.9973], ["Ga", 0.9983, 0.0022, 0.001], ["Ga", 0.162, 0.3293, 0.0031], ["Ga", 0.3301, 0.6643, 0.9997], ["Ga", 0.3291, 0.1677, 0.0006], ["Ga", 0.4983, 0.5004, 0.9991], ["Ga", 0.6624, 0.8296, 0.0004], ["Ga", 0.4951, 0.9963, 0.9984], ["Ga", 0.6663, 0.3315, 0.0014], ["Ga", 0.8304, 0.6661, 0.0006], ["Ga", 0.8289, 0.1644, 0.0005], ["N", 0.1653, 0.6672, 0.0143], ["N", 0.329, 0.9993, 0.0131], ["N", 0.1646, 0.1653, 0.0161], ["N", 0.3315, 0.4989, 0.0144], ["N", 0.4961, 0.8304, 0.014], ["N", 0.4989, 0.3338, 0.0141], ["N", 0.6638, 0.6648, 0.0147], ["N", 0.8288, 0.9974, 0.0147], ["N", 0.6608, 0.1618, 0.0145], ["N", 0.8311, 0.4989, 0.0152], ["N", 0.0007, 0.8347, 0.0135], ["N", 0.9948, 0.3303, 0.0156], ["Ga", 0.1671, 0.6676, 0.0582], ["Ga", 0.3325, 0.9994, 0.0576], ["Ga", 0.1666, 0.1662, 0.0593], ["Ga", 0.334, 0.5007, 0.0584], ["Ga", 0.4996, 0.8332, 0.0581], ["Ga", 0.4998, 0.3338, 0.0582], ["Ga", 0.6663, 0.6664, 0.0584], ["Ga", 0.8326, 0.9996, 0.0585], ["Ga", 0.6655, 0.1654, 0.0583], ["Ga", 0.833, 0.5, 0.0588], ["Ga", 0.001, 0.8337, 0.0578], ["Ga", 0.9988, 0.3327, 0.0591], ["N", 0.0, 0.5, 0.0729], ["N", 0.1667, 0.8333, 0.0729], ["N", 0.0, 0.0, 0.0729], ["N", 0.1667, 0.3333, 0.0729], ["N", 0.3333, 0.6667, 0.0729], ["N", 0.3333, 0.1667, 0.0729], ["N", 0.5, 0.5, 0.0729], ["N", 0.6667, 0.8333, 0.0729], ["N", 0.5, 0.0, 0.0729], ["N", 0.6667, 0.3333, 0.0729], ["N", 0.8333, 0.6667, 0.0729], ["N", 0.8333, 0.1667, 0.0729], ["Ga", 0.0, 0.5, 0.117], ["Ga", 0.1667, 0.8333, 0.117], ["Ga", 0.0, 0.0, 0.117], ["Ga", 0.1667, 0.3333, 0.117], ["Ga", 0.3333, 0.6667, 0.117], ["Ga", 0.3333, 0.1667, 0.117], ["Ga", 0.5, 0.5, 0.117], ["Ga", 0.6667, 0.8333, 0.117], ["Ga", 0.5, 0.0, 0.117], ["Ga", 0.6667, 0.3333, 0.117], ["Ga", 0.8333, 0.6667, 0.117], ["Ga", 0.8333, 0.1667, 0.117], ["N", 0.1667, 0.6667, 0.1315], ["N", 0.3333, 1.0, 0.1315], ["N", 0.1667, 0.1667, 0.1315], ["N", 0.3333, 0.5, 0.1315], ["N", 0.5, 0.8333, 0.1315], ["N", 0.5, 0.3333, 0.1315], ["N", 0.6667, 0.6667, 0.1315], ["N", 0.8333, 1.0, 0.1315], ["N", 0.6667, 0.1667, 0.1315], ["N", 0.8333, 0.5, 0.1315], ["N", 0.0, 0.8333, 0.1315], ["N", 1.0, 0.3333, 0.1315], ["Ga", 0.1667, 0.6667, 0.1756], ["Ga", 0.3333, 1.0, 0.1756], ["Ga", 0.1667, 0.1667, 0.1756], ["Ga", 0.3333, 0.5, 0.1756], ["Ga", 0.5, 0.8333, 0.1756], ["Ga", 0.5, 0.3333, 0.1756], ["Ga", 0.6667, 0.6667, 0.1756], ["Ga", 0.8333, 1.0, 0.1756], ["Ga", 0.6667, 0.1667, 0.1756], ["Ga", 0.8333, 0.5, 0.1756], ["Ga", 0.0, 0.8333, 0.1756], ["Ga", 1.0, 0.3333, 0.1756], ["N", 0.0, 0.5, 0.19], ["N", 0.1667, 0.8333, 0.19], ["N", 0.0, 0.0, 0.19], ["N", 0.1667, 0.3333, 0.19], ["N", 0.3333, 0.6667, 0.19], ["N", 0.3333, 0.1667, 0.19], ["N", 0.5, 0.5, 0.19], ["N", 0.6667, 0.8333, 0.19], ["N", 0.5, 0.0, 0.19], ["N", 0.6667, 0.3333, 0.19], ["N", 0.8333, 0.6667, 0.19], ["N", 0.8333, 0.1667, 0.19], ["Ga", 0.0, 0.5, 0.2341], ["Ga", 0.1667, 0.8333, 0.2341], ["Ga", 0.0, 0.0, 0.2341], ["Ga", 0.1667, 0.3333, 0.2341], ["Ga", 0.3333, 0.6667, 0.2341], ["Ga", 0.3333, 0.1667, 0.2341], ["Ga", 0.5, 0.5, 0.2341], ["Ga", 0.6667, 0.8333, 0.2341], ["Ga", 0.5, 0.0, 0.2341], ["Ga", 0.6667, 0.3333, 0.2341], ["Ga", 0.8333, 0.6667, 0.2341], ["Ga", 0.8333, 0.1667, 0.2341], ["N", 0.1667, 0.6667, 0.2485], ["N", 0.3333, 1.0, 0.2485], ["N", 0.1667, 0.1667, 0.2485], ["N", 0.3333, 0.5, 0.2485], ["N", 0.5, 0.8333, 0.2485], ["N", 0.5, 0.3333, 0.2485], ["N", 0.6667, 0.6667, 0.2485], ["N", 0.8333, 1.0, 0.2485], ["N", 0.6667, 0.1667, 0.2485], ["N", 0.8333, 0.5, 0.2485], ["N", 0.0, 0.8333, 0.2485], ["N", 1.0, 0.3333, 0.2485], ["H", 0.3333, 1.0, 0.2715], ["H", 0.1667, 0.1667, 0.2715], ["H", 0.3333, 0.5, 0.2715], ["H", 0.5, 0.8333, 0.2715], ["H", 0.6667, 0.6667, 0.2715], ["H", 0.6667, 0.1667, 0.2715], ["H", 0.8333, 0.5, 0.2715], ["H", 0.0, 0.8333, 0.2715], ["H", 1.0, 0.3333, 0.2715], ["Hf", 0.1157, 0.1549, 0.7579], ["O", 0.1612, 0.5752, 0.7827], ["Hf", 0.1447, 0.0159, 0.6936], ["O", 0.3809, 0.4652, 0.7235], ["O", 0.982, 0.3069, 0.9108], ["O", 0.6615, 0.9783, 0.7171], ["Hf", 0.8382, 0.9738, 0.7018], ["Hf", 0.5817, 0.9396, 0.8743], ["Hf", 0.9782, 0.5733, 0.7731], ["O", 0.1506, 0.6337, 0.9096], ["O", 0.9738, 0.951, 0.8327], ["O", 0.8949, 0.3149, 0.8629], ["O", 0.668, 0.821, 0.6726], ["O", 0.5069, 0.19, 0.7197], ["O", 0.7823, 0.5437, 0.7608], ["O", 0.0014, 0.0387, 0.9603], ["Hf", 0.273, 0.6714, 0.8221], ["O", 0.6155, 0.5, 0.9091], ["O", 0.3488, 0.6857, 0.6762], ["O", 0.5062, 0.5035, 0.9573], ["O", 0.7104, 0.7627, 0.724], ["O", 0.8496, 0.1584, 0.6764], ["O", 0.9863, 0.9886, 0.668], ["O", 0.7644, 0.805, 0.9099], ["O", 0.1059, 0.0186, 0.79], ["O", 0.3114, 0.8569, 0.8052], ["O", 0.1728, 0.9707, 0.8646], ["O", 0.9954, 0.0416, 0.9056], ["Hf", 0.5092, 0.324, 0.9339], ["O", 0.8751, 0.3622, 0.7951], ["O", 0.6876, 0.795, 0.7933], ["Hf", 0.0406, 0.3305, 0.7041], ["O", 0.3862, 0.588, 0.8031], ["Hf", 0.8643, 0.2023, 0.7696], ["O", 0.3316, 0.2124, 0.9036], ["Hf", 0.1518, 0.4779, 0.9361], ["Hf", 0.343, 0.8275, 0.9289], ["O", 0.2798, 0.1353, 0.732], ["Hf", 0.4518, 0.3484, 0.7052], ["O", 0.8416, 0.2698, 0.7291], ["Hf", 0.6004, 0.7142, 0.8316], ["O", 0.6044, 0.086, 0.8419], ["O", 0.3234, 0.2937, 0.8424], ["B", 0.6522, 0.464, 0.7487], ["O", 0.3214, 0.1971, 0.9593], ["B", 0.3963, 0.116, 0.7387], ["O", 0.9981, 0.4916, 0.9601], ["O", 0.1605, 0.8044, 0.9549], ["O", 0.5965, 0.2507, 0.7979], ["B", 0.982, 0.2826, 0.8795], ["O", 0.2828, 0.3182, 0.7786], ["O", 0.075, 0.2537, 0.8675], ["Hf", 0.1654, 0.1903, 0.9308], ["B", 0.0098, 0.0351, 0.8087], ["Hf", 0.4474, 0.3187, 0.8062], ["O", 0.6826, 0.3134, 0.673], ["Hf", 0.1553, 0.898, 0.8212], ["O", 0.5252, 0.3817, 0.7601], ["Hf", 0.6517, 0.5049, 0.8641], ["O", 0.5026, 0.5082, 0.6736], ["O", 0.1464, 0.3222, 0.9618], ["O", 0.4635, 0.79, 0.842], ["O", 0.8256, 0.4957, 0.848], ["O", 0.3129, 0.6468, 0.9573], ["Hf", 0.7378, 0.2981, 0.8327], ["Hf", 0.9193, 0.8718, 0.8754], ["Hf", 0.2778, 0.4123, 0.866], ["O", 0.3972, 0.9547, 0.891], ["O", 0.0673, 0.1536, 0.7119], ["Hf", 0.5026, 0.6684, 0.6998], ["O", 0.9801, 0.1341, 0.7985], ["O", 0.8696, 0.0275, 0.7485], ["O", 0.4919, 0.572, 0.8722], ["O", 0.0749, 0.3164, 0.7532], ["O", 0.6616, 0.3186, 0.9596], ["Hf", 0.2899, 0.5056, 0.7623], ["O", 0.1812, 0.5247, 0.8554], ["O", 0.2622, 0.4043, 0.9117], ["O", 0.8108, 0.1518, 0.9591], ["O", 0.3222, 0.1873, 0.6737], ["O", 0.4564, 0.71, 0.7431], ["O", 0.355, 0.0913, 0.8223], ["O", 0.8562, 0.6722, 0.6747], ["O", 0.7202, 0.895, 0.8584], ["Hf", 0.3777, 0.1147, 0.8709], ["O", 0.5746, 0.5096, 0.8212], ["Hf", 0.01, 0.5592, 0.8714], ["O", 0.5614, 0.2993, 0.852], ["Hf", 0.9729, 0.6495, 0.9344], ["O", 0.4857, 0.7792, 0.9091], ["O", 0.8652, 0.4649, 0.9096], ["Hf", 0.6528, 0.8674, 0.7571], ["O", 0.6667, 0.8237, 0.9586], ["O", 0.662, 0.0408, 0.7793], ["O", 0.0205, 0.4976, 0.6746], ["O", 0.0197, 0.7374, 0.7929], ["O", 0.1663, 0.3549, 0.6717], ["Hf", 0.8227, 0.9896, 0.9345], ["Hf", 0.6581, 0.1542, 0.6982], ["O", 0.5191, 0.0145, 0.6719], ["Hf", 0.8508, 0.6811, 0.7174], ["O", 0.1205, 0.7128, 0.8431], ["Hf", 0.1575, 0.6609, 0.6962], ["O", 0.174, 0.8529, 0.6766], ["O", 0.7274, 0.0697, 0.9061], ["O", 0.9851, 0.8915, 0.721], ["O", 0.841, 0.6635, 0.9599], ["O", 0.582, 0.2254, 0.9071], ["O", 0.969, 0.7259, 0.893], ["O", 0.4626, 0.9641, 0.958], ["O", 0.0213, 0.6549, 0.7291], ["Hf", 0.5741, 0.6607, 0.9234], ["O", 0.3919, 0.0325, 0.7603], ["Hf", 0.7651, 0.2623, 0.9257], ["Hf", 0.4913, 0.0392, 0.7993], ["O", 0.6558, 0.4858, 0.7173], ["O", 0.7686, 0.7028, 0.8525], ["O", 0.177, 0.5301, 0.7227]]}, "definitions": "The barrier for holes is the channel's valence edge less the insulator's, and that for electrons is the insulator's conduction edge less the channel's. By our own rule, the glass's valence edge passes over one filled level for every 20 anions, which in oxides usually puts it 0.2 to 0.7 eV under the highest, and with nitrogen can put it further. Its conduction edge passes over up to as many empty levels that are spread over fewer than ten atoms.", "run_times": ["r²SCAN and HSE06 on the channel's crystal (4 atoms): 11 s on 16 vCPUs (Intel Xeon).", "melt, quench and vibrations of the glass with PET-MAD, 6 runs (103 atoms): 1,745 to 2,161 s each on 4 vCPUs (AMD EPYC).", "r²SCAN relaxation of the glass in the DFT code, 6 runs (103 atoms): 133 to 695 s each on 16 vCPUs (AMD EPYC, Intel Xeon).", "levels of the glass in the DFT code, once with HSE06 and twice with dielectric-dependent PBE0, 6 runs (103 atoms): 471 to 980 s each on 16 vCPUs (AMD EPYC).", "melt and quench of the insulator on the channel with PET-MAD, 10 runs (286 atoms): 1,378 to 2,727 s each on 16 vCPUs (AMD EPYC, Intel Xeon).", "r²SCAN relaxation of the stack in the DFT code, 10 runs (376 atoms): 336 to 963 s each on 16 vCPUs (AMD EPYC, Intel Xeon)."]}